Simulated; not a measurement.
{"formula": "Cs4PbBr6", "space_group": "R-3c", "property": "electronic permittivity and Born charges", "method": {"name": "HSE06 perturbation theory, with the ions held, on the structure from r²SCAN+rVV10", "program": "dft", "known_error": "In our tests of HSE06 on 19 crystals without moments, the electronic permittivity was typically 2% from the measured one, and at worst 35% too low."}, "notes": ["The indices and the reflectance, at normal incidence, hold well below the gap and above the vibrations, and the polarisability is by Clausius and Mossotti's relation. A single permittivity is a mean over directions, and the single index and the reflectance follow from the mean electronic permittivity. The principal indices are listed lowest first, and the birefringence is their spread.", "Tensors have x along a and y in the plane of a and b, and a Born tensor is that of the atom at its site's listed position, with a row for each direction of the field. An element's sites are numbered in the structure's order.", "The structure's stability wasn't tested in HSE06.", "The values leave out spin–orbit coupling.", "The remaining notes are on the crystal's structure and ground state.", "Without spin–orbit coupling, the gap in r²SCAN+rVV10 of a halide of Tl or Pb is typically about 10% too narrow.", "With spin–orbit coupling a gap in r²SCAN+rVV10 is usually too narrow, so it needn't be nearer the real one than the gap without."], "values": {"electronic_permittivity": 2.98, "refractive_index": 1.73, "principal_refractive_indices": [1.722, 1.722, 1.733], "birefringence": 0.011, "reflectance_below_the_gap": 0.071, "electronic_polarisability_Å3_per_formula_unit": 43.6, "electronic_permittivity_tensor": [[2.96, 0, 0], [0, 2.96, 0], [0, 0, 3.0]], "born_charges_e": [{"site": "Cs1", "mean": 1.23, "tensor": [[0.97, 0, 0], [0, 0.97, 0], [0, 0, 1.76]]}, {"site": "Cs2", "mean": 1.3, "tensor": [[1.25, 0, 0], [0, 1.45, 0.21], [0, 0.18, 1.21]]}, {"site": "Pb", "mean": 3.05, "tensor": [[3.01, 0.09, 0], [-0.09, 3.01, 0], [0, 0, 3.13]]}, {"site": "Br", "mean": -1.36, "tensor": [[-1.1, 0.31, -0.23], [0.23, -1.58, 0.48], [-0.21, 0.47, -1.42]]}]}, "structure": {"cell": {"a": 13.597, "c": 17.244}, "sites": [["Cs", "6a", 0, 0, 0.25], ["Cs", "18e", 0.3769, 0, 0.25], ["Pb", "6b", 0, 0, 0], ["Br", "36f", 0.0297, 0.1948, 0.398]], "relaxed_in": "r²SCAN+rVV10", "starting_structure": "a measured one from the Crystallography Open Database"}, "ground_state": {"method": "r²SCAN+rVV10", "program": "dft", "energy_above_hull_meV_per_atom": 0, "magnetic_order": "none"}, "run_times": {"this_property": ["HSE06 single point (22 atoms, 4 k-points): 14 s on 16 vCPUs (AMD EPYC).", "HSE06 DFPT permittivity and Born charges with their ground state (22 atoms, 4 k-points, further k-points of its own for the field's response): 61 s on 32 vCPUs (AMD EPYC).", "Together these used 36 vCPU-minutes."]}}